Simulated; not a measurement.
{"formula": "BaSO4", "space_group": "Cmcm", "property": "infrared spectrum", "method": {"name": "r²SCAN, from the harmonic vibrations at Γ and the Born charges", "program": "dft", "known_error": "In our tests of r²SCAN on 200 measured infrared and Raman lines of 41 crystals, half of the frequencies were within 1.6% and nine in ten within 7%, soft ones worst, but no intensity was compared with a measurement."}, "notes": ["By symmetry, the optical modes are 6Ag + 5B1g + 2B2g + 5B3g, seen in Raman spectra alone; 4B1u + 5B2u + 4B3u, seen in infrared spectra alone; and 2Au, seen in neither.", "Only a few kinds of bond are examined in naming a mode's motion, so it may also stretch others.", "The lines are at their harmonic, transverse frequencies. Stability away from Γ wasn't calculated. Intensities are areas, averaged over directions and for a mole of the formula as it's written. A relative one has the largest as 100, and is null where symmetry forbids the line. Brackets give the direction of the field that is absorbed. Only the main shares of the kinetic energy are given.", "The remaining notes are on the crystal's structure and ground state.", "The gap in r²SCAN is typically 20 to 30% too narrow, by our tests."], "caution": "Some of these results are doubtful; see the notes after them.", "values": {"infrared_active_lines": 13, "strongest_line_cm-1": 1122, "its_intensity_km_per_mol": 913, "total_intensity_km_per_mol": 3368, "highest_polar_longitudinal_frequency_cm-1": 1201, "lines": [{"frequency_cm-1": 30, "symmetry": "B1g", "relative_intensity": null, "raman_active": true, "kinetic_energy": "Ba 65%, O 23%"}, {"frequency_cm-1": 56, "symmetry": "Ag", "relative_intensity": null, "raman_active": true, "kinetic_energy": "Ba 65%, O 23%"}, {"frequency_cm-1": 71, "symmetry": "B2g", "relative_intensity": null, "raman_active": true, "kinetic_energy": "O 100%", "motion": "turns SO₄ groups"}, {"frequency_cm-1": 74, "symmetry": "B1g", "relative_intensity": null, "raman_active": true, "kinetic_energy": "O 69%, Ba 19%"}, {"frequency_cm-1": 82, "symmetry": "B3u (∥ a)", "relative_intensity": 5, "raman_active": false, "kinetic_energy": "O 63%, Ba 26%"}, {"frequency_cm-1": 87, "symmetry": "Au", "relative_intensity": null, "raman_active": false, "kinetic_energy": "O 100%", "motion": "turns SO₄ groups"}, {"frequency_cm-1": 91, "symmetry": "B3g", "relative_intensity": null, "raman_active": true, "kinetic_energy": "Ba 56%, O 27%, S 17%"}, {"frequency_cm-1": 104, "symmetry": "B1u (∥ c)", "relative_intensity": 5, "raman_active": false, "kinetic_energy": "O 64%, Ba 26%"}, {"frequency_cm-1": 113, "symmetry": "B3g", "relative_intensity": null, "raman_active": true, "kinetic_energy": "O 57%, Ba 34%"}, {"frequency_cm-1": 161, "symmetry": "B2u (∥ b)", "relative_intensity": 19, "raman_active": false, "kinetic_energy": "O 42%, Ba 41%, S 17%", "motion": "shifts SO₄ groups"}, {"frequency_cm-1": 162, "symmetry": "Ag", "relative_intensity": null, "raman_active": true, "kinetic_energy": "O 45%, Ba 35%, S 19%", "motion": "shifts SO₄ groups"}, {"frequency_cm-1": 179, "symmetry": "B3g", "relative_intensity": null, "raman_active": true, "kinetic_energy": "O 82%", "motion": "turns SO₄ groups"}, {"frequency_cm-1": 188, "symmetry": "B1u (∥ c)", "relative_intensity": 9, "raman_active": false, "kinetic_energy": "O 77%, Ba 16%", "motion": "turns SO₄ groups"}, {"frequency_cm-1": 199, "symmetry": "B1g", "relative_intensity": null, "raman_active": true, "kinetic_energy": "O 76%, Ba 16%", "motion": "turns SO₄ groups"}, {"frequency_cm-1": 201, "symmetry": "B3u (∥ a)", "relative_intensity": 10, "raman_active": false, "kinetic_energy": "O 78%", "motion": "turns SO₄ groups"}, {"frequency_cm-1": 412, "symmetry": "Au", "relative_intensity": null, "raman_active": false, "kinetic_energy": "O 100%", "motion": "bends SO₄ groups"}, {"frequency_cm-1": 412, "symmetry": "B2g", "relative_intensity": null, "raman_active": true, "kinetic_energy": "O 100%", "motion": "bends SO₄ groups"}, {"frequency_cm-1": 479, "symmetry": "Ag", "relative_intensity": null, "raman_active": true, "kinetic_energy": "O 100%", "motion": "bends SO₄ groups"}, {"frequency_cm-1": 486, "symmetry": "B2u (∥ b)", "relative_intensity": 0, "raman_active": false, "kinetic_energy": "O 100%", "motion": "bends SO₄ groups"}, {"frequency_cm-1": 588, "symmetry": "B1u (∥ c)", "relative_intensity": 6, "raman_active": false, "kinetic_energy": "O 76%, S 24%", "motion": "bends SO₄ groups"}, {"frequency_cm-1": 592, "symmetry": "B3u (∥ a)", "relative_intensity": 8, "raman_active": false, "kinetic_energy": "O 77%, S 23%", "motion": "bends SO₄ groups"}, {"frequency_cm-1": 594, "symmetry": "B1g", "relative_intensity": null, "raman_active": true, "kinetic_energy": "O 77%, S 23%", "motion": "bends SO₄ groups"}, {"frequency_cm-1": 604, "symmetry": "B3g", "relative_intensity": null, "raman_active": true, "kinetic_energy": "O 79%, S 20%", "motion": "bends SO₄ groups"}, {"frequency_cm-1": 640, "symmetry": "B2u (∥ b)", "relative_intensity": 17, "raman_active": false, "kinetic_energy": "O 76%, S 24%", "motion": "bends SO₄ groups"}, {"frequency_cm-1": 643, "symmetry": "Ag", "relative_intensity": null, "raman_active": true, "kinetic_energy": "O 76%, S 24%", "motion": "bends SO₄ groups"}, {"frequency_cm-1": 987, "symmetry": "B2u (∥ b)", "relative_intensity": 0, "raman_active": false, "kinetic_energy": "O 100%", "motion": "stretches S–O symmetrically"}, {"frequency_cm-1": 988, "symmetry": "Ag", "relative_intensity": null, "raman_active": true, "kinetic_energy": "O 100%", "motion": "stretches S–O symmetrically"}, {"frequency_cm-1": 1082, "symmetry": "B1u (∥ c)", "relative_intensity": 100, "raman_active": false, "kinetic_energy": "O 56%, S 44%", "motion": "stretches S–O antisymmetrically"}, {"frequency_cm-1": 1093, "symmetry": "B1g", "relative_intensity": null, "raman_active": true, "kinetic_energy": "O 56%, S 44%", "motion": "stretches S–O antisymmetrically"}, {"frequency_cm-1": 1104, "symmetry": "B3u (∥ a)", "relative_intensity": 90, "raman_active": false, "kinetic_energy": "O 55%, S 45%", "motion": "stretches S–O antisymmetrically"}, {"frequency_cm-1": 1106, "symmetry": "Ag", "relative_intensity": null, "raman_active": true, "kinetic_energy": "O 55%, S 45%", "motion": "stretches S–O antisymmetrically"}, {"frequency_cm-1": 1121, "symmetry": "B3g", "relative_intensity": null, "raman_active": true, "kinetic_energy": "O 55%, S 45%", "motion": "stretches S–O antisymmetrically"}, {"frequency_cm-1": 1122, "symmetry": "B2u (∥ b)", "relative_intensity": 100, "raman_active": false, "kinetic_energy": "O 55%, S 45%", "motion": "stretches S–O antisymmetrically"}]}, "structure": {"cell": {"a": 7.614, "b": 6.875, "c": 7.793}, "sites": [["Ba", "4c", 0, 0.1728, 0.25], ["S", "4c", 0, 0.6721, 0.25], ["O", "8f", 0, 0.2002, 0.5966], ["O", "8g", 0.1574, 0.5453, 0.25]], "relaxed_in": "r²SCAN", "starting_structure": "a calculated one from the Alexandria database"}, "ground_state": {"method": "r²SCAN", "program": "dft", "energy_above_hull_meV_per_atom": 46, "magnetic_order": "none"}, "notes_on_the_results": {"notes": ["The second strongest line, at 1082 cm⁻¹, is 100% as strong as the strongest, so a small error could make them change places.", "The Born charges, as means over directions and each element's atoms, are 2.70 for Ba, 3.51 for S and −1.55 for O. A line's dipole needn't follow from the mean Born charges, since their principal values run from −2.54 to −0.83 for O.", "The remaining notes are on the crystal's structure and ground state.", "The crystal lies 46 meV per atom above another structure of this formula, a measured one (COD 8107510) in space group Pnma."]}, "run_times": {"this_property": ["r²SCAN DFPT Γ-point phonons, permittivity and Born charges with their ground state (12 atoms, 63 k-points, further k-points of its own for the field's response): 19 s on 16 vCPUs (Intel Xeon)."]}}